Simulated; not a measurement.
{"formula": "Al3BC3", "space_group": "P6_3cm", "property": "point defect", "of": {"defect": "N on C's site", "site": ["C", "6c", 0.3331, 0, 0.0169]}, "method": {"name": "r²SCAN supercell at one k-point, searched from several starting structures in PBEsol, corrected for its size, and set against HSE06's band edges", "program": "VASP 6.6.1, with our DFT code for the band edges and the permittivity, and pydefect 0.10.1 for the correction"}, "notes": ["The remaining notes are on the crystal's structure and ground state.", "The gap in r²SCAN is typically 20 to 30% too narrow, by our tests."], "caution": "Some of these results are doubtful; see the notes after them.", "structure": {"cell": {"a": 5.901, "c": 15.854}, "sites": [["Al", "2a", 0, 0, 0], ["Al", "4b", "1/3", "2/3", 0.0288], ["Al", "6c", 0.3201, 0, 0.1442], ["Al", "6c", 0.3474, 0, 0.8894], ["B", "2a", 0, 0, 0.2767], ["B", "4b", "1/3", "2/3", 0.2608], ["C", "2a", 0, 0, 0.186], ["C", "2a", 0, 0, 0.3665], ["C", "4b", "1/3", "2/3", 0.1702], ["C", "4b", "1/3", "2/3", 0.3512], ["C", "6c", 0.3331, 0, 0.0169]], "relaxed_in": "r²SCAN", "starting_structure": "a calculated one from the Alexandria database"}, "values": {"host_band_gap_eV": 2.58, "stable_charges": null, "transition_levels": [{"charges": "+1/0", "above_valence_band_eV": null, "below_conduction_band_eV": null}], "formation_energy_with_fermi_level_at_valence_band_top_eV": {"+1": -0.74, "0": null}, "formation_energy_with_fermi_level_in_mid_gap_eV": 0.55, "growth_for_these_energies": {"favours_the_defect": "most", "chemical_potentials_from_elements_at_0_K_eV": {"N": -3.05, "C": -0.27}, "in_equilibrium_with": ["solid B₄C from the Materials Project", "solid AlN from the Materials Project", "solid Al₃BC from our own calculations"]}}, "ground_state": {"method": "r²SCAN", "program": "our DFT code", "energy_above_hull_meV_per_atom": 0, "magnetic_order": "none"}, "notes_on_the_results": {"notes": ["Charges from +1 to −3 were calculated, in a supercell of 126 atoms whose images lie 10.2 Å apart. There, at one mean-value k-point, away from Γ, VASP relaxed 21 defect structures with PBEsol, and then, with r²SCAN, the best at each charge that the defect held. A relaxation stops, often at its first step in the second functional, once it is predicted to gain under 4 meV more in the first or 8 meV in the second, and that gain is counted. One that runs out of steps may have up to 50 meV left. The size correction (after Kumagai and Oba) uses a static permittivity of 8.8 to 16.7 by axis. Of three sites it is on the one that is lowest at a charge of +1, by 0.47 and 0.49 eV in PBEsol. Its other charges were started only there, and on another site its levels may differ. Of the five sites that C has, only three were calculated.", "Aligned by the mean electrostatic potential, HSE06's valence-band top lies 0.43 eV below r²SCAN's, and its conduction-band bottom 0.04 eV above r²SCAN's, whose gap is 2.10 eV with the supercell's settings. Unless it is said below, a deep level stays put while those edges move, so its depth changes by that edge's shift.", "The level (+1/0) isn't settled: at a charge of 0, the search for a trapped electron found only one that has at most a quarter of its orbital on any one atom, and whose depth this method can't give. Whatever that state's energy, the charges +1 and −1 cross 2.24 eV above the valence-band top and 0.34 eV below the conduction-band bottom, so the donor level is at least that deep.", "At a charge of +1, it has 5 Al at 1.99 to 2.07 Å, where C had 5 Al at 1.98 to 2.02 Å. At a charge of −1, it has 5 Al at 1.96 to 2.22 Å, where C had 5 Al at 1.98 to 2.02 Å. At a charge of −2, with one unpaired electron and 42% of the atoms' spin on two B, it has 5 Al at 1.96 to 2.25 Å, where C had 5 Al at 1.98 to 2.02 Å, and 2 B atoms have moved 0.8 Å off their sites. At a charge of −3, it has 5 Al at 1.95 to 2.37 Å, where C had 5 Al at 1.98 to 2.02 Å, and 2 B atoms have moved 0.8 Å off their sites.", "These further numbers aren't settled. A state at a charge of 0 isn't counted, since a carrier might trap itself more deeply. If it is counted, then by r²SCAN's own states, at +1, 0, −1, −2 and −3, the metastable (+1/0) lies 0.18 eV below the conduction-band bottom. At a charge of 0 the search for a trapped electron found one that is bound by 0.41 eV, but only 14% of it lies on its leading atom. The distortion that traps the electron costs 0.69 eV, so that its light would peak at 1.47 eV.", "Whether a charge more negative than 0 is stable isn't known, since that turns on an energy that this method can't give.", "These numbers aren't settled, and are only for information. The charges that came out stable are +1, −1, −2 and −3. With the Fermi level at the valence-band top, the formation energy came out at 1.75 eV or less at a charge of 0, 3.74 eV at −1, 6.18 eV at −2 and 8.74 eV at −3. A bound isn't a run's energy, but that of the next charge with a weakly bound carrier added. Counted from the valence-band top, the runs put the level (+1/−1) at 2.24 eV, the level (−1/−2) at 2.44 eV and the level (−2/−3) at 2.56 eV.", "N₂ is taken as no richer than at 1000 K and 1 bar, and all else is at 0 K. With the Fermi level less than 0.74 eV above the valence-band top its energy is below zero, so it would form until it had pushed the Fermi level back.", "Only the nearest neighbours are listed, so longer bonds may be left out. HSE06 often makes so wide a gap too narrow, by a few tenths of an eV or, in the widest, by over 2 eV, so levels may lie further from one edge or both than is given, and one just inside the true gap may be missed. The edges' error also passes into the formation energies of charged states, and of those with a shallow or localised carrier."], "on_the_method": {"known_error": "Twenty donors' levels were 0.15 eV from measured ones on average, but the seven deeper than 0.1 eV were 0.4 off and the worst 1.4; formation energies were 0.5 eV off for Schottky and Frenkel pairs, nearly all in halides, and a like calculation of neutral oxygen vacancies was 0.8 eV off."}}, "run_times": {"this_property": ["Our DFT code, r²SCAN single point (42 atoms, 32 k-points): 20 s on 4 vCPUs (Intel Xeon).", "Our DFT code, HSE06 single point with band energies (42 atoms, 32 k-points, bands at 1 k-point): 2.8 min on 16 vCPUs (Intel Xeon).", "Our DFT code, r²SCAN single point with band energies (42 atoms, 50 k-points, bands at 4 k-points): 18 s on 16 vCPUs (Intel Xeon).", "Our DFT code, r²SCAN DFPT Γ-point phonons, permittivity and Born charges with their ground state (42 atoms, 50 k-points, further k-points of its own for the field's response): 4.0 min on 16 vCPUs (Intel Xeon).", "pydefect, finite-size charge corrections, 26 runs: 2 to 10 s each on 4 vCPUs, summing to 1.8 min.", "Its runs, timed or not, include those on the perfect crystal, and any on an element, but not those behind its hull of competing phases."]}}